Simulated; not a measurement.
{"formula": "Na3PuO4", "space_group": "Cmmm", "property": "relaxed structure and formation energy", "method": {"name": "r²SCAN", "program": "dft", "known_error": "On compounds of Pa to Cm in our tests, with or without rVV10, it missed over 50 measured formation enthalpies by 0.07 to 0.08 eV per atom and 147 volumes by 2.2% on average."}, "notes": ["A learned potential took the relaxation's first steps, and DFT finished it. No distortion of lower symmetry was looked for, except any that an order of spins or orbitals brings, so the crystal may be unstable against one.", "The values with spin–orbit coupling rest on a further run, with no atom moved and the spins started along c. All the others leave it out. With Pa to Cm we haven't tested the coupling's effect on the formation energy against measurement, and it can differ much between functionals and between programs.", "The hull is built from a list of measured and predicted phases of these elements, in the same method. Most of those were relaxed by a learned potential and then loosely by DFT, which in a few left the potential's cell as it was.", "In our tests the cohesive energies of Th to Cm missed by up to 1 eV per atom.", "The density takes Pu's mass number as 244.", "A label such as Na1 counts that element's sites, in the structure's order.", "The formation energy is relative to bcc Na, distorted δ-Pu (not its usual form, antiferromagnetic in r²SCAN, unlike the real metal) and O₂ molecules.", "A partly filled 5f shell has several states in r²SCAN, and a calculation can end in one that is up to 0.1 eV per atom above the lowest, with another gap and another ranking of the magnetic orders.", "The moments on plutonium are the spins alone, without the orbital moment, which opposes the spin and is usually as large or larger. The real moments on plutonium, and their order, may be quite different, or they may vanish.", "Plutonium has no stable isotope, so this crystal is radioactive.", "Its gap is called direct or indirect in the zone of the magnetic cell, which is twice as large as the crystal's primitive cell and folds its bands. r²SCAN puts the filled 5f levels of plutonium too high and the empty ones too low, so the real gap may be much wider than r²SCAN's, as it was by 1.5 to 2 eV in our tests of three dioxides.", "r²SCAN can choose the wrong magnetic order, or give one to a crystal that really has none."], "structure": {"cell": {"a": 6.683, "b": 9.291, "c": 3.43}, "sites": [["Na", "2a", 0, 0, 0], ["Na", "4f", 0.25, 0.25, 0.5], ["Pu", "2b", 0.5, 0, 0], ["O", "4h", 0.2751, 0, 0.5], ["O", "4i", 0, 0.289, 0]], "relaxed_in": "r²SCAN", "before_relaxation": {"source": "a calculated one from the Alexandria database", "space_group": "Cmmm", "cell": {"a": 6.766, "b": 9.468, "c": 3.433}, "sites": [["Na", "2a", 0, 0, 0], ["Na", "4f", 0.25, 0.25, 0.5], ["Pu", "2b", 0.5, 0, 0], ["O", "4h", 0.2792, 0, 0.5], ["O", "4i", 0, 0.2895, 0]]}}, "values": {"formation_energy_eV_per_atom": -2.408, "energy_above_hull_meV_per_atom": 8, "cohesive_energy_eV_per_atom": 4.64, "band_gap_eV": 1.23, "gap_is_direct": false, "least_direct_gap_eV": 1.26, "density_g_per_cm3": 5.88, "volume_Å3_per_atom": 13.31, "magnetic_order": "antiferromagnetic", "kind_of_order_is_decided_in_this_method": true, "net_moment_μB_per_formula_unit": 0.0, "formation_energy_with_spin_orbit_eV_per_atom": -2.451, "band_gap_with_spin_orbit_eV": 1.21, "dimensions_of_bonding": 3, "is_polar": false, "nearest_neighbours_Å": {"Pu–O": 1.96, "Na–O": 2.33}, "neighbours": {"Na1": "6 O (4 at 2.51 and 2 at 2.69 Å) [NaO₆ octahedron, angles 86 to 94°]", "Na2": "6 O (2 at 2.33 and 4 at 2.42 Å) [NaO₆ octahedron, angles 79 to 101°]", "Pu": "6 O (2 at 1.96 and 4 at 2.28 Å, the nearest two 180° apart) [PuO₆ octahedron, uneven bonds, angles 82 to 98°]", "O1": "2 Pu at 2.28 Å and 4 Na (2 at 2.33 and 2 at 2.51 Å)", "O2": "1 Pu at 1.96 Å and 5 Na (4 at 2.42 and 1 at 2.69 Å)"}, "shortest_distances_of_other_pairs_Å": {"Na–Na": 3.34, "Na–Pu": 3.34, "Pu–Pu": 3.43}, "lowest_mixture_of_other_formulas": [{"formula": "Na4PuO5", "space_group": "I4/m", "share_of_atoms": 0.625, "formation_energy_eV_per_atom": -2.265, "structure_is_by_analogy": true}, {"formula": "Na2PuO3", "space_group": "C2/c", "share_of_atoms": 0.375, "formation_energy_eV_per_atom": -2.598, "structure_is_by_analogy": true}], "energy_above_that_mixture_meV_per_atom": -18}, "measured": ["Measured on Na3PuO4 (Fmmm): volume 13.32 Å³/atom (298 K, diffraction)."], "notes_on_the_results": {"notes": ["Through its 6 O, Na1 shares edges with 10 Na and 2 Pu, and corners with 6 Pu. Through its 6 O, Na2 shares edges with 8 Na and 4 Pu, and corners with 6 Na (Na–O–Na 163 to 172°). Through its 6 O, Pu shares edges with 10 Na and 2 Pu, and corners with 6 Na.", "The crystal lies 8 meV per atom above another structure of this formula, in space group Fmmm. That structure has a formation energy of −2.416 eV per atom and 13.1 Å³ per atom, and is listed with 16 atoms in its primitive cell. On its own mesh of k-points, that structure's gap is 1.2 eV in r²SCAN (a full calculation may find another magnetic order, and a gap that differs by about 1 eV). The Materials Project or the COD lists a sample in that space group.", "The relaxed crystal is itself among the listed phases, one built by analogy with a form of Na₃UO₄."]}, "run_times": {"relaxation_and_ground_state": ["The learned potential PET-OMat, first guess at the structure, which DFT may not use (8 atoms): 9 s on 4 vCPUs (AMD EPYC).", "r²SCAN single point, 14 runs: from 10 s (8 atoms, 225 k-points, light settings) to 77 s (16 atoms, 108 k-points, spin-polarised, light settings) on 4 vCPUs (Intel Xeon), summing to 9.9 min.", "r²SCAN single point, 17 runs (spin-polarised): from 8 s (16 atoms, 108 k-points, light settings) to 2.4 min (32 atoms, 64 k-points, light settings) on 16 vCPUs, summing to 13 min.", "r²SCAN relaxation, 2 runs (spin-polarised): 35 s (16 atoms, 48 k-points, 8 steps) and 36 s (8 atoms, 180 k-points, 7 steps) on 16 vCPUs (Intel Xeon).", "r²SCAN single point with band energies, 2 runs (16 atoms, 192 k-points, spin-polarised): 23 s (bands at 67 k-points) and 24 s (bands at 29 k-points) on 16 vCPUs (Intel Xeon).", "r²SCAN single point with band energies (16 atoms, 32 k-points, bands at 12 k-points, spin-polarised): 33 s on 4 vCPUs (Intel Xeon).", "r²SCAN+SOC single point with band energies (16 atoms, 32 k-points, bands at 12 k-points): 83 s on 16 vCPUs (Intel Xeon).", "Together these used 5.2 vCPU-hours."]}}